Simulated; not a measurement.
{"formula": "CaSbO2I", "space_group": "Cmcm", "property": "band gap", "method": {"name": "HSE06, without phonons or spin–orbit coupling, but for the values that name the coupling", "program": "dft", "known_error": "In our tests on 31 oxides and halides of Zn, Cd, Ga, In, Ge, Sn or Sb, HSE06's gap was nearly always narrower than the measured one, by 0.55 eV on average."}, "notes": ["HSE06's band edges were sought on its k-mesh, at points where the ground state's bands lie at or near their edges, and where its own levels pointed to a narrower gap. So a place that symmetry doesn't fix is usually taken from those bands, and is only rough.", "The change that spin–orbit coupling makes to the gap is from HSE06 made self-consistent with it.", "Coordinates of k are in the reciprocal axes of the conventional cell."], "structure": {"cell": {"a": 5.665, "b": 13.254, "c": 5.489}, "sites": [["Ca", "4c", 0, 0.0901, 0.25], ["Sb", "4c", 0, 0.4282, 0.25], ["O", "8e", 0.271, 0, 0], ["I", "4c", 0, 0.759, 0.25]], "relaxed_in": "r²SCAN", "starting_structure": "a calculated one, made by putting other elements into a structure from the Materials Project or the Crystallography Open Database and relaxing it with the learned potential PET-OMat"}, "values": {"band_gap_eV": 3.56, "gap_type": "indirect", "valence_top_at": "near k = (0.4, 1, 0)", "conduction_bottom_at": "near k = (0.15, 0, 0)", "least_direct_gap_eV": 4.06, "least_direct_gap_at": "near k = (0.4, 1, 0)", "band_gap_with_spin_orbit_eV": 3.5, "least_direct_gap_with_spin_orbit_eV": 4.0}, "ground_state": {"method": "r²SCAN", "program": "dft", "energy_above_hull_meV_per_atom": 0, "band_gap_eV": 3.08, "band_gap_with_spin_orbit_eV": 3.02, "magnetic_order": "none"}, "run_times": {"this_property": ["HSE06 single point with band energies, 2 runs (10 atoms): 9 s (3×3×3 k-mesh, bands at 2 k-points) and 31 s (36 k-points, bands at 5 k-points) on 16 vCPUs.", "HSE06+SOC single point with band energies (10 atoms, 3×3×3 k-mesh, bands at 2 k-points): 49 s on 16 vCPUs (AMD EPYC).", "Together these used 24 vCPU-minutes."]}}